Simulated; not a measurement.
{"formula": "LiTiNiAl", "space_group": "F-43m", "property": "Bader charges", "method": {"name": "r²SCAN, with Bader's analysis of the density", "program": "our DFT code", "known_error": "In our tests on over 100 crystals, our DFT code's and VASP's mean charges of an element differed by 0.01 e in the median, and by about 0.3 e at most, in perchlorates, where our DFT code's match a calculation with all the electrons."}, "notes": ["A Bader charge is not an oxidation state: in a salt it's usually smaller, and in an alloy it also counts how the atoms share the space.", "Our own script averages the atoms' charges, and gives any maximum of the density on a bond between two like atoms of a non-metal or metalloid to those atoms.", "The remaining notes are on the crystal's structure and ground state.", "In an intermetallic compound, boride, carbide or silicide of a transition metal, the gap in r²SCAN can be too wide as well as too narrow."], "structure": {"cell": {"a": 5.897}, "sites": [["Li", "4a", 0, 0, 0], ["Ti", "4c", 0.25, 0.25, 0.25], ["Ni", "4b", 0.5, 0.5, 0.5], ["Al", "4d", 0.75, 0.75, 0.75]], "relaxed_in": "r²SCAN", "starting_structure": "a calculated one from the Open Quantum Materials Database"}, "values": {"mean_charges_e": {"Li": 0.81, "Ti": 1.21, "Ni": -2.84, "Al": 0.82}, "mean_basin_volumes_Å3": {"Li": 2.9, "Ti": 11.5, "Ni": 25.0, "Al": 11.9}}, "ground_state": {"method": "r²SCAN", "program": "our DFT code", "energy_above_hull_meV_per_atom": 0, "magnetic_order": "none"}, "run_times": {"this_property": ["Our DFT code, r²SCAN single point with Bader charges (4 atoms, 9×9×9 k-mesh): 7 s on 4 vCPUs (Intel Xeon)."]}}